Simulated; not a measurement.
{"material": "amorphous Zr₀.₇P₀.₃O₁.₃₁N₀.₅₆ on monolayer WSe₂", "family": "amorphous insulators on monolayer channels", "design": {"channel": "WSe2", "host": "Zr", "guest": "P", "share": 0.3, "nitrogen": 0.3}, "what": "band alignment of amorphous Zr₀.₇P₀.₃O₁.₃₁N₀.₅₆ and monolayer WSe₂, as the mean of 6 stacks", "method": "A stack is periodic, with one perfect trigonal prismatic sheet of 12 formula units between the two faces of a film of the insulator. The film was melted and quenched alone by the learned potential PET-MAD, with every mass set to 25 u, and four hydrogens on each face, which extra anions balance (two H₂O in an oxide). Restraints kept it within 21 Å, the anions apart, and each hydrogen on an anion near its face. That potential, with D3's dispersion, laid the sheet on the film and set the stack's height. Then r²SCAN+rVV10 relaxed its atoms for up to about eight steps at Γ, and r²SCAN at one other k-point lined up the sheet and the film's middle by the potentials at their atoms. The insulator's edges are medians over 6 cells of the glass alone, which PET-MAD quenched and r²SCAN relaxed. They are from PBE0 with 1/ε∞ of exact exchange, in one snapshot of PET-MAD's zero-point and 300 K vibrations. The sheet is cut from the 2H crystal, as r²SCAN+rVV10 relaxes that. Its edges are the free sheet's in HSE06, each moved as spin–orbit coupling moves r²SCAN's. The code is our DFT code, but for the crystal, the spin–orbit shifts and the glass's ε∞, which are VASP's. VASP is version 6.6.1, in our patched build r9 for the channel, and its unpatched build for the permittivity. Stacks and cells of the glass are tested by their structures, with limits of our own, and those that fail are left out of the means. A stack fails if its film flew apart in the melt, if its film is polarised, if it holds a molecule of N₂, or if it partly crystallised. A cell of the glass fails for either of the last two reasons, and also counts as partly crystallised if neighbouring cations' bond-order vectors q₆ overlap by over 0.5 on average. One with a bond between two anions is also run in r²SCAN on 2×2×2 k-points, and fails unless it has a gap of at least 0.5 eV there. Any that fail several tests are counted under only one. The method's own check against measurements was made without these tests. A film counts as polarised if its ions' formal charges, such as −2 for O, add up to a dipole of over 15 e Å, or if its potential varies by over 1 eV with depth. That potential is r²SCAN's at the atoms, less the bulk glass's, averaged over each of six layers 3 Å deep, and without the part that the two surfaces share in the median of this design's films. In 2 of the 6 cells of the glass that count, the conduction edge passes over a different number of empty levels in the snapshot than at rest, so its shift with the vibrations is partly a change of level. In 1 of the 6 stacks that count, a cation is bonded to only a few of the film's anions, all on one side, and so may be reduced. The optical permittivity is from r²SCAN in VASP.", "check_against_measurements": {"summary": "This method failed its check, against 20 barriers for holes by photoemission on MoS₂ and WS₂ of one or more layers. A change of insulator was 1.31 eV off (root mean square), where 0.5 was allowed and predicting no change gives 1.28. The values were 1.0 eV off, and the worst, one each of TiO₂ and ZnO, 2.5 eV. Three changes of channel on silica were 0.95 eV off, against 0.57. Six conduction edges by internal photoemission were from 0.4 eV too low to 1.4 eV too high. These figures are from before hydrogen was tethered to the anions in the melt. The channel's gap, which the barrier for electrons subtracts, is unchecked, as are the density, the permittivity and the bonds.", "properties": {}}, "caveats": ["A stack has a gap if r²SCAN gives it over 0.3 eV at its one k-point. The others are averaged in, and the mean is unsound if they are the majority.", "By our own rule, a cell is partly crystallised if its cations' strongest Bragg peak is over half a perfect crystal's. Glassy ones have 0.15 to 0.4 of it, and some lie between.", "The hybrid's gaps of these glasses can miss those of real films by about 2 eV either way. Silica's is 9.9 eV against a measured 8.9 (Afanas'ev and Stesmans, 2000).", "The quick quench leaves defects in some films, such as molecules of water, or silicon with under four anions."], "caution": "Some of these results are doubtful; see the notes after them.", "percent_of_stacks_with_a_gap": 83.333, "channel_gap_ev": 1.763, "values": {"electron_barrier_ev": 0.935, "hole_barrier_ev": 1.784, "insulator_gap_ev": 4.482, "density_g_cm3": 4.506, "optical_permittivity": 4.534}, "standard_errors_of_sampling": {"electron_barrier_ev": 0.194, "hole_barrier_ev": 0.17, "insulator_gap_ev": 0.084, "density_g_cm3": 0.052, "optical_permittivity": 0.056}, "standard_deviation_between_stacks_ev": 0.395, "with_the_glass_edges_from": {"r2scan": {"electron_barrier_ev": 0.461, "hole_barrier_ev": 1.088}, "hse06": {"electron_barrier_ev": 0.71, "hole_barrier_ev": 1.672}, "dielectric_dependent_pbe0_at_rest": {"electron_barrier_ev": 0.964, "hole_barrier_ev": 1.893}}, "tests_of_the_structures": {"stacks": {"calculated": 16, "passed": 6, "polarised": 8, "holding_nitrogen_gas": 2}, "cells_of_the_glass": {"calculated": 6, "passed": 6}}, "estimate_for_four_sheets": {"how": "No such stack was calculated. Four free sheets' edges are placed by the potentials at their outermost sheet's atoms, in the monolayer's line-up. They are from a 6×6 k-mesh, which can widen the gap by about 0.1 eV.", "electron_barrier_ev": 1.051, "hole_barrier_ev": 1.841, "channel_gap_ev": 1.59}, "definitions": "The barrier for holes is the channel's valence edge less the insulator's, and that for electrons is the insulator's conduction edge less the channel's. By our own rule, the glass's valence edge passes over one filled level for every 20 anions, which in oxides usually puts it 0.2 to 0.7 eV under the highest, and with nitrogen can put it further. Its conduction edge passes over up to as many empty levels that are spread over fewer than ten atoms.", "notes_on_the_results": {"caveats": ["The barriers rest on the dipoles of the film's faces, which the potential and the assumed amount of hydrogen set, and the standard errors leave that out. The potential feels no long-range field, and nothing keeps a film unpolarised. So a stack's barriers are for the film's middle, between faces whose own can differ by up to 1 eV in the stacks that count. An insulator that is grown on a sheet may meet it quite differently, and its screening of the sheet's gap isn't included."]}, "run_times": ["r²SCAN and HSE06 on the channel in our DFT code, 2 runs (3 to 12 atoms): 24 to 45 s each on 16 vCPUs (AMD EPYC, Intel Xeon).", "melt, quench and vibrations of the glass with PET-MAD, 6 runs (106 atoms): 2,125 to 3,042 s each on 4 vCPUs (AMD EPYC).", "r²SCAN relaxation of the glass in our DFT code, 6 runs (106 atoms): 198 to 1,381 s each on 16 vCPUs (AMD EPYC, Intel Xeon).", "levels of the glass in our DFT code, once with HSE06 and twice with dielectric-dependent PBE0, 6 runs (106 atoms): 187 to 373 s each on 16 vCPUs (AMD EPYC).", "melt and quench of the film with PET-MAD, 16 runs (135 atoms): 894 to 3,313 s each on 4 vCPUs (AMD EPYC, Intel Xeon).", "relaxation of the sheet on the film with PET-MAD and D3, 16 runs (171 atoms): 545 to 846 s each on 4 vCPUs (AMD EPYC).", "r²SCAN+rVV10 relaxation of the stack in our DFT code, 16 runs (171 atoms): 83 to 213 s each on 16 vCPUs (AMD EPYC, Intel Xeon)."]}